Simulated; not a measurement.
{"formula": "CdNiF6", "space_group": "R-3", "property": "relaxed structure and formation energy", "method": {"name": "r²SCAN+U (U = 2.4 eV on Ni)", "program": "dft", "known_error": "On oxides and halides with a U in our tests, it missed measured formation enthalpies by 0.03 eV per atom and volumes by 1% on average. Its competing phases and elements may have used any of our builds. Put on one zero, their energies agreed within 0.13 meV per atom in nine of ten, but about one magnetic run in fifty ended in another state."}, "notes": ["A learned potential took the relaxation's first steps, and DFT finished it. No distortion of lower symmetry was looked for, except any that an order of spins or orbitals brings, so the crystal may be unstable against one.", "The hull is built from a list of measured and predicted phases of these elements, in the same method. Most of those were relaxed by a learned potential and then loosely by DFT, which in a few left the potential's cell as it was.", "The energies of the metals with a U, and of O₂, F₂ and Cl₂, each have a shift that is fitted to measured formation enthalpies.", "In our tests on fluorides of Cr and Co, the method favoured the metal's higher valence by about 0.2 eV per metal atom, which bears on the energy above the hull.", "The formation energy is relative to hcp Cd, Ni's fitted energy and F₂'s fitted energy.", "Our list of phases has no other structure of this formula, so none was compared.", "In a compound of low-spin Fe, Co or Ni without moments, the gap in r²SCAN+U can be too wide as well as too narrow."], "values": {"formation_energy_eV_per_atom": -1.934, "energy_above_hull_meV_per_atom": 0, "band_gap_eV": 2.42, "gap_is_direct": true, "least_direct_gap_eV": 2.42, "density_g_per_cm3": 4.83, "volume_Å3_per_atom": 12.25, "magnetic_order": "none", "dimensions_of_bonding": 3, "is_polar": false, "nearest_neighbours_Å": {"Ni–F": 1.78, "Cd–F": 2.23}, "neighbours": {"Cd": "6 F at 2.23 Å [CdF₆ octahedron]", "Ni": "6 F at 1.78 Å [NiF₆ octahedron]", "F": "1 Ni at 1.78 Å and 1 Cd at 2.23 Å (Ni–F–Cd 132°)"}, "shortest_distances_of_other_pairs_Å": {"Cd–Ni": 3.67}, "lowest_mixture_of_other_formulas": [{"formula": "NiF3", "space_group": "R-3", "share_of_atoms": 0.5, "formation_energy_eV_per_atom": -1.849, "structure_is_from": "the Materials Project"}, {"formula": "CdF2", "space_group": "Fm-3m", "share_of_atoms": 0.375, "formation_energy_eV_per_atom": -2.509, "structure_is_from": "the Materials Project"}, {"formula": "F2", "share_of_atoms": 0.125}], "energy_above_that_mixture_meV_per_atom": -68}, "structure": {"cell": {"a": 4.962, "c": 13.792}, "sites": [["Cd", "3a", 0, 0, 0], ["Ni", "3b", 0, 0, 0.5], ["F", "18f", 0.0193, 0.3009, 0.4253]], "relaxed_in": "r²SCAN+U (U = 2.4 eV on Ni)", "before_relaxation": {"source": "a calculated one, made by putting other elements into a structure from the Materials Project or the Crystallography Open Database and relaxing it with the learned potential PET-OMat", "space_group": "R-3", "cell": {"a": 5.114, "c": 13.977}, "sites": [["Cd", "3a", 0, 0, 0], ["Ni", "3b", 0, 0, 0.5], ["F", "18f", 0.0085, 0.2917, 0.4255]]}}, "notes_on_the_results": {"notes": ["Through its 6 F, Cd shares corners with 6 Ni. Through its 6 F, Ni shares corners with 6 Cd.", "The relaxed crystal is itself among the listed phases, one built by analogy with a form of CdPdF₆.", "No moments survive from a start with parallel spins.", "Occupations of the d shells' natural orbitals, out of 1 for each spin, with U = 2.4 eV on Ni: Ni, 1.00 × 3, 0.46 × 2 in both spins.", "The band gap is direct, at the zone-boundary point k = (0, 0.5, 1). Here k is in the reciprocal axes of the conventional cell."]}, "run_times": {"relaxation_and_ground_state": ["r²SCAN+U single point, 7 runs (8 atoms): from 5 s (432 k-points) to 34 s (98 k-points, spin-polarised) on 4 vCPUs, summing to 1.9 min.", "r²SCAN+U relaxation (8 atoms, 98 k-points, 7 steps): 6 s on 4 vCPUs (AMD EPYC 9R45).", "r²SCAN+U search for the lowest filling of the orbitals (8 atoms, 25 k-points, spin-polarised, light settings): 31 s on 4 vCPUs (Intel Xeon 6975P-C).", "r²SCAN+U single point with band energies, 3 runs (8 atoms, 432 k-points): from 6 s (bands at 48 k-points) to 11 s (bands at 138 k-points) on 4 vCPUs, summing to 23 s.", "Together these used 12 vCPU-minutes."]}}